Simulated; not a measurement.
{"formula": "NaGaPH", "space_group": "P3m1", "property": "effective masses", "method": {"name": "r²SCAN without spin–orbit coupling or phonons, as the bare bands' conductivity masses, averaged over each edge's carriers at 300 K", "program": "The DFT code and BoltzTraP2 26.3.1", "known_error": "In our tests against HSE06 with spin–orbit coupling, r²SCAN's mean masses were 8% off for the electrons of 12 semiconductors and 13% off for the holes of nine, which were mostly too light."}, "notes": ["A carrier's mass is the harmonic mean over directions.", "The distance to the next band is the least at one k-point, among the states within 0.1 eV of the edge.", "Spin–orbit coupling splits a degenerate valence top, and can make the holes' density-of-states mass lighter.", "Coordinates of k are in the reciprocal axes of the conventional cell.", "The remaining notes are on the crystal's structure and ground state.", "The gap in r²SCAN is typically 20 to 30% too narrow, by our tests."], "caution": "The crystal's structure or ground state is in some doubt; see the notes after the results.", "values": {"electron_mass_mₑ": 0.32, "electron_masses_by_direction_mₑ": {"in the ab plane": 0.27, "along c": 0.55}, "electron_density_of_states_mass_mₑ": 1.2, "effective_density_of_conduction_states_at_300_K_per_cm3": 3.4e+19, "conduction_bottom_at": "near k = (0.41, 0, 0.14)", "distance_to_the_next_conduction_band_eV": 0.92, "hole_mass_mₑ": 0.54, "hole_masses_by_direction_mₑ": {"in the ab plane": 0.36, "along c": 42}, "hole_density_of_states_mass_mₑ": 2.2, "effective_density_of_valence_states_at_300_K_per_cm3": 8.1e+19, "valence_top_at": "A", "distance_to_the_next_valence_band_eV": 0.0}, "structure": {"cell": {"a": 3.818, "c": 5.474}, "sites": [["Na", "1a", 0, 0, 0], ["Ga", "1b", "1/3", "2/3", 0.479], ["P", "1c", "2/3", "1/3", 0.6301], ["H", "1b", "1/3", "2/3", 0.1792]], "relaxed_in": "r²SCAN", "starting_structure": "a calculated one, made by putting other elements into a structure from the Materials Project or the Crystallography Open Database and relaxing it with the learned potential PET-OMat"}, "ground_state": {"method": "r²SCAN", "program": "dft", "energy_above_hull_meV_per_atom": 16, "magnetic_order": "none"}, "notes_on_the_results": {"notes": ["Two bands meet at the valence top, to within 5 meV.", "The remaining notes are on the crystal's structure and ground state.", "The crystal lies 16 meV per atom above another structure of this formula, one from Alexandria in space group P6_3mc."]}, "run_times": {"this_property": ["r²SCAN single point with band energies, 6 runs (4 atoms, 144 k-points): from 3 s (bands at 2 k-points) to 8 s (bands at 320 k-points) on 4 vCPUs (AMD EPYC), summing to 32 s.", "BoltzTraP2, band interpolation and Boltzmann transport (4 atoms, 4 bands, 598 irreducible k-points): 9 s on 4 vCPUs (Intel Xeon).", "Together these used 2.7 vCPU-minutes."]}}